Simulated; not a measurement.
{"formula": "LaAlH6", "space_group": "R-3m", "property": "elastic stiffness", "method": {"name": "r²SCAN, from the stresses under strains of about 1% with the atoms relaxed, at 0 K", "program": "dft", "known_error": "In our tests of r²SCAN on semiconductors and insulators without moments, the bulk modulus was typically 6% from the measured one (167 crystals), and the shear modulus 4%, mostly too high (57)."}, "notes": ["The constants are the independent ones, in Voigt's notation, with x along a and y in the plane of a and b.", "The first three moduli are a polycrystal's, as Hill's means of Reuss's and Voigt's bounds, and they give the sound speeds and the Debye temperature. The hydrostatic bulk modulus is a single crystal's, in the limit of zero pressure. The minimum conductivity is Cahill's estimate of what vibrations alone would carry in the same solid fully disordered, at high temperature, and isn't the crystal's.", "An elastically stable crystal can still have unstable vibrations.", "The remaining notes are on the crystal's structure and ground state.", "The gap in r²SCAN is typically 20 to 30% too narrow, by our tests."], "values": {"bulk_modulus_GPa": 69.2, "shear_modulus_GPa": 47.3, "young_modulus_GPa": 116, "poisson_ratio": 0.22, "elastically_stable": true, "elastic_constants_GPa": {"C11": 136, "C12": 25.3, "C13": 18.4, "C33": 243, "C44": 27.9, "C14": 1.0}, "density_g_per_cm3": 3.69, "hydrostatic_bulk_modulus_GPa": 67.3, "bulk_modulus_bounds_GPa": [67.3, 71.1], "shear_modulus_bounds_GPa": [42.1, 52.5], "universal_anisotropy_index": 1.3, "bulk_over_shear_modulus": 1.46, "young_moduli_along_x_y_z_GPa": [131, 131, 238], "linear_compressibilities_along_x_y_z_per_TPa": [5.81, 5.81, 3.24], "longitudinal_sound_speed_km_per_s": 5.98, "transverse_sound_speed_km_per_s": 3.58, "mean_sound_speed_km_per_s": 3.96, "debye_temperature_K": 553, "minimum_lattice_thermal_conductivity_W_per_m_K": 1.6}, "structure": {"cell": {"a": 6.522, "c": 6.298}, "sites": [["La", "3a", 0, 0, 0], ["Al", "3b", 0, 0, 0.5], ["H", "18h", 0.1175, 0.8825, 0.6741]], "relaxed_in": "r²SCAN", "starting_structure": "a calculated one from the Materials Project"}, "ground_state": {"method": "r²SCAN", "program": "dft", "energy_above_hull_meV_per_atom": 0, "magnetic_order": "none"}, "run_times": {"this_property": ["r²SCAN relaxation in a fixed cell for the elastic constants, 4 runs (8 atoms, 250 k-points, 3 steps): 6 to 9 s each on 16 vCPUs (AMD EPYC), summing to 27 s."]}}